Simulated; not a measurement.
{"formula": "CdSnP2", "space_group": "I-42d", "property": "the gap's shift by zero-point motion and by warming, and its slope", "method": {"name": "the gap with temperature, starting from the crystal as relaxed in r²SCAN+rVV10", "program": "VASP 6.6.1; our DFT code; the learned potential PET-OMAD; the learned potential PET-MAD", "settings": {"functional": "r2SCAN"}, "run_in": "r²SCAN", "by_quantity": ["band gap: r²SCAN+rVV10's gap plus its shift to 300 K, by r²SCAN's harmonic phonons, and in part a learned potential's expansion of a structure that it relaxed and DFT didn't", "slope of the gap with temperature, zero-point shift of the gap: r²SCAN's harmonic phonons, and in part a learned potential's expansion of a structure that it relaxed and DFT didn't"], "in_general": "Second-order perturbation theory (Allen, Heine and Cardona, non-adiabatic) shifts the ground state's band edges by PBEsol's or r²SCAN's harmonic phonons, corrected for long polar waves. Thermal expansion comes from a learned potential, which relaxes the crystal itself, and its effect from the ground state's method. Anharmonicity, spin–orbit coupling and excitons are omitted. PBE's zero-point shifts mostly lie within 25% of measured ones (Miglio and others, 2020), and slopes are usually too gentle. A run that names no functional takes r²SCAN where the tool allows that for the crystal, and otherwise PBEsol. In our tests on 15 crystals, r²SCAN's zero-point shifts were 40% over measured ones at the median. PBEsol's shifts are ABINIT's or Quantum ESPRESSO 7.5's, with our own pseudopotentials. r²SCAN's are VASP's, from displaced supercells. Our scripts join the sums and work out α, the expansion, supercells' force constants and, outside ABINIT, the longest waves."}, "caution": "Some of these results are doubtful; see the notes after them.", "structure": {"cell": {"a": 5.911, "c": 11.551}, "sites": [["Cd", "4a", 0, 0, 0], ["Sn", "4b", 0, 0, 0.5], ["P", "8d", 0.2571, 0.25, 0.125]], "relaxed_in": "r²SCAN+rVV10", "starting_structure": "a calculated one from the Materials Project"}, "values": {"zero-point_shift_of_the_gap_with_r²SCAN's_phonons_in_meV": -62, "shift_of_the_gap_at_300_K_from_the_static_crystal's_with_r²SCAN's_phonons_in_meV": -120, "change_of_the_gap_with_temperature_near_300_K_with_r²SCAN's_phonons_in_meV/K": -0.301, "change_of_the_gap_with_temperature_near_300_K_at_a_fixed_lattice_with_r²SCAN's_phonons_in_meV/K": -0.208, "zero-point_shift_of_the_gap_at_a_fixed_lattice_with_r²SCAN's_phonons_in_meV": -38, "shift_of_the_gap_at_300_K_at_a_fixed_lattice_with_r²SCAN's_phonons_in_meV": -81, "band_gap_at_300_K_with_r²SCAN's_phonons_in_eV": 0.69, "Fröhlich_coupling_α_of_the_more_strongly_coupled_carrier_with_r²SCAN's_phonons": 0.2}, "notes_on_the_results": {"notes": ["The gap with temperature, by the non-adiabatic theory of Allen, Heine and Cardona in VASP, with r²SCAN's electrons and harmonic phonons in the ground state's own cell. Between the ground state's band edges this calculation has a gap of 0.83 eV.", "At a fixed lattice, zero-point motion moves the valence edge (at Γ) by +17 meV and the conduction edge (at Γ) by −21, and so the gap by −38. At 300 K these are +32, −49 and −81 meV.", "For comparison, the long-range field of polar phonons alone would bind a hole by 8 meV (α = 0.2, with ⟨√m⟩² = 0.3 electron masses), and an electron by 4 meV (α = 0.099, with ⟨√m⟩² = 0.076 electron masses). That is Fröhlich's αħω, with ε∞ = 10.6, ε₀ = 13.3 and a mean polar phonon of 39 meV. The Born charges and ε∞ are by perturbation theory in our DFT code, with r²SCAN.", "The phonons' mean energy is 25 meV. The atoms' root mean square displacements along one axis at 0 and 300 K are, in pm: P 5.0 and 9.7; Cd 4.5 and 11.8; Sn 3.8 and 9.4.", "The thermal expansion is by the quasi-harmonic approximation to first order, in the learned potential PET-OMAD, on a structure that the potential relaxed and DFT didn't. Put on the ground state's own cell, it changes the volume by +0.48% at 0 K and +0.76% at 300 K, by which temperature it has changed a by +0.29% and c by +0.18%. In r²SCAN+rVV10 that moves the gap by −25 and −39 meV, with a slope of −0.093 meV/K near 300 K. A second learned potential, PET-MAD, gives its own expansion, likewise of a structure that it relaxed, by which the gap in r²SCAN+rVV10 moves by −17 and −20 meV, with a slope of −0.040 meV/K. Such potentials' expansions are typically 10 to 20% off measurement, and they often err on which axis expands more.", "In all, the gap lies −62 meV from the static crystal's at 0 K, and −120 meV at 300 K. Near 300 K it changes by −0.301 meV/K: −0.208 by vibrations and −0.093 by expansion. With r²SCAN+rVV10's static gap of 0.81 eV, that leaves 0.69 eV at 300 K.", "The phonons were calculated in one supercell, of 64 atoms and with one wave vector for its electrons, and interpolated to a mesh of 16×16×16, with a correction for longer polar waves. Halving that mesh moves the shifts at 0 and 300 K by 5 and 2 meV, and the slope by 0.01 meV/K. The interpolation has the atoms' dipoles but not their quadrupoles, which overstates the piezoelectric coupling to sound, and can steepen the gap's fall by a few hundredths of a meV/K."], "on_the_method": {"caveats": ["A second learned potential, PET-MAD, gives its own expansion, likewise of a structure that it relaxed, by which the gap in r²SCAN+rVV10 moves by −17 and −20 meV, with a slope of −0.040 meV/K. Such potentials' expansions are typically 10 to 20% off measurement, and they often err on which axis expands more."]}}, "run_times": {"this_calculation": ["Our DFT code, r²SCAN single point (8 atoms, 147 k-points): 7 s on 4 vCPUs (Intel Xeon).", "Our DFT code, r²SCAN DFPT permittivity and Born charges with their ground state, 2 runs (8 atoms): 2.6 min (147 k-points, 256-point k-mesh for the field's response in a reduced basis) and 11 min (432 k-points, 1,512-point non-uniform k-mesh for the field's response in a reduced basis) on 16 vCPUs (Intel Xeon).", "The learned potential PET-OMAD, relaxation, and quasi-harmonic phonons in supercells (8-atom unit cell): 91 s on 4 vCPUs (AMD EPYC).", "Our DFT code, r²SCAN+rVV10 single point, 7 runs (8 atoms, 200 k-points): 15 to 22 s each on 4 vCPUs (Intel Xeon), summing to 2.0 min.", "Our DFT code, r²SCAN+rVV10 single point with band energies, 7 runs (8 atoms, 147 k-points, bands at 37 k-points): 22 to 31 s each on 4 vCPUs (Intel Xeon), summing to 3.1 min.", "The learned potential PET-MAD, relaxation, and quasi-harmonic phonons in supercells (8-atom unit cell): 2.2 min on 4 vCPUs (AMD EPYC)."]}}